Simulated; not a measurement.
{"material": "amorphous GeO₂", "defect": "Mn in place of Ge", "method": "These results are calculated by density functional theory, in the hybrid HSE06 unless a key names another functional. The film is modelled by 6 periodic cells, with no surface, which were chosen from 11 for a low energy and a wide gap. First the learned potential PET-MAD-S 1.6 quenched them from the melt at about 60 K/ps, with springs to keep hot anions from pairing. r²SCAN then aged each by keeping whichever of over 100 local disturbances lowered it, and r²SCAN+rVV10 relaxed it to zero stress. Plain r²SCAN then relaxed its atoms once more. Each site is a random Ge atom of a cell. The film only relaxes about the defect, and isn't melted or annealed with it, so an impurity that was there during growth may be bonded otherwise. Our plane-wave PAW DFT code relaxed each charge at fixed volume and spin, first in r²SCAN (500 eV) from distorted starts and from the neighbouring charges' structures, and then in HSE06 (450 eV) from the best of those, at the k-point (¼, ¼, ¼), with Γ too for the band edges. Spin–orbit coupling and zero-point motion are left out. Charged cells have Kumagai and Oba's correction, and vertical levels that of Gake et al., both in our own code, with the film's dielectric constants from perturbation theory in r²SCAN, at Γ in one to three of its cells.", "known_error": "In our tests, mostly on vacancies, H and main-group guests in oxides and nitrides, a site's thermodynamic level in HSE06 moved by 0.05 eV in VASP at the same structures (root mean square), by 0.2 in a cell four times as large, and by 0.2 with 60% more starts, which moved a mean of six sites by 0.1. Most hardly moved, and a few by 1 eV or more. Those starts moved HSE06's vertical levels by 0.4 eV, and formation energies in both HSE06 and r²SCAN by 0.2, apart from two sites in Si₃N₄. Where we compared them, HSE06's gaps of such cells lay from about 1.5 eV under measured ones (SiO₂ and AlN) to about 1 over (Nb₂O₅), so whether a level near an edge is in a real film's gap isn't settled.", "check_against_measurements": "In HSE06, eleven vertical levels in amorphous oxides were 0.9 eV from measured absorption, photoemission and detrapping energies (root mean square), which misses our bar of 0.6, though an absorption also has the attraction that these leave out. The error in a change was 1.2 eV, against 2.1 for predicting none. HSE06's thermodynamic levels in two silicate glasses failed against redox potentials in melts: under 80% of pairs were in order, and changes were worse than predicting none. A melt compensates each charge and these cells don't, and the errors follow the defect's charge, by about 1 eV for each unit.", "definitions": "A level is the Fermi level at which two relaxed charges are equal in energy, whatever barrier lies between them. A vertical level keeps the atoms of its first charge, and has no attraction between electron and hole. Each method's edges are its own highest filled and lowest empty levels of the same cell with nothing added. They can be tail states, and they and the film's own traps can lie on the miscoordinated atoms that a fast quench leaves. U is the level at which a charge gains an electron less that at which it loses one. It is given only at sites where every carrier is on or beside the defect, and the spin on the Mn changes in both steps with no bond between anions made or broken, so its mean needn't be the difference of the mean levels. A carrier counts as spread if under about half of it lies in a sphere of 15 atoms' volume. So small a cell can't hold a shallow, hydrogen-like state. A state with no unpaired electron is spin-restricted. Each method has its own state of each charge, which is the lowest that it found, except that one with a spread carrier has to be 0.7 eV lower to count, and one with a carrier trapped elsewhere 0.5 eV. Charges that weren't tried can be lower, as the film itself can trap further carriers. A bond is any contact within 0.45 Å of the covalent radii's sum that no third atom bridges at over 80°. Formation energies have the Fermi level at the method's own valence edge, and exchange atoms with δ-Mn and Ge. They leave out what the glass itself gained, where undoing the defect shows a gain. If the Mn held all the change, its formal valence would be the charge plus 4. An atom's spin or share is that in its Voronoi cell.", "charges_tried": ["+1", "0", "−1", "−2"], "site": "6 of 6", "place_angstrom": [1.27, 8.75, 3.51], "bonds_of_the_Ge_that_was_there_in_r2scan": "O at 1.72, O at 1.75, O at 1.75, O at 1.77 Å", "the_host_cells_atoms_by_number_of_bonds_in_r2scan": {"Ge": {"4": 36}, "O": {"2": 72}}, "structure_before_relaxing_made_from_the_r2scan_host": {"lattice_angstrom": [[12.216, -0.336, -0.375], [-0.352, 12.298, 0.174], [-0.378, 0.186, 11.481]], "positions_angstrom": {"Ge1": [4.86, 0.44, 0.19], "Ge2": [6.83, 8.52, 10.1], "Ge3": [-0.54, 3.35, 10.43], "Ge4": [0.73, 9.36, 10.86], "Ge5": [4.32, 2.21, 8.97], "Ge6": [9.07, 8.0, 1.31], "Ge7": [1.39, 0.42, 5.83], "Ge8": [5.92, 10.61, 8.27], "Ge9": [1.84, 3.31, 5.37], "Ge10": [2.24, 6.26, 4.77], "Ge11": [1.4, 2.48, 8.1], "Ge12": [11.34, 9.26, 7.46], "Ge13": [0.03, 0.58, 3.05], "Ge14": [2.13, 7.08, 8.0], "Ge15": [7.05, 9.04, 5.98], "Ge16": [6.58, 1.39, 7.22], "Ge17": [6.08, 2.75, 1.65], "Ge18": [10.29, 5.98, 3.48], "Ge19": [3.29, 4.46, 1.14], "Ge20": [4.14, 5.23, 9.86], "Ge21": [1.81, 9.72, 6.42], "Ge22": [4.03, 10.02, 10.54], "Ge23": [-0.35, 6.58, 10.3], "Ge24": [3.63, 7.49, 2.4], "Ge25": [1.88, 1.79, 1.03], "Ge26": [6.91, 4.95, 11.27], "Ge27": [7.38, 5.02, 2.96], "Ge28": [11.21, 3.07, 3.67], "Ge29": [9.01, 1.97, 5.55], "Ge30": [6.43, 7.96, 3.19], "Ge31": [9.42, 6.96, 6.29], "Ge32": [11.46, 10.01, 1.29], "Ge33": [9.22, 1.82, 8.48], "Ge34": [9.28, 11.52, 6.87], "Ge35": [8.71, 6.24, 9.04], "O36": [11.63, 1.87, 2.5], "O37": [2.03, 3.4, 1.7], "O38": [2.29, 3.55, 7.04], "O39": [2.88, 4.55, 10.86], "O40": [0.54, 10.41, 0.48], "O41": [0.18, 3.42, 8.85], "O42": [-0.02, 9.72, 9.33], "O43": [9.75, 2.62, 7.01], "O44": [10.88, 11.55, 1.84], "O45": [1.59, 0.6, 2.27], "O46": [3.52, 6.52, 8.88], "O47": [2.37, 8.69, 2.14], "O48": [0.56, 1.89, -0.12], "O49": [5.15, 1.23, 10.16], "O50": [9.58, 0.33, 5.34], "O51": [1.99, 6.26, 6.47], "O52": [7.41, 7.42, 8.84], "O53": [8.11, 7.6, -0.08], "O54": [2.33, 1.67, 4.97], "O55": [-0.35, 4.98, 11.04], "O56": [7.47, 2.04, 8.59], "O57": [10.27, 6.95, 2.03], "O58": [6.99, 3.31, 3.04], "O59": [6.51, 3.29, 11.62], "O60": [4.78, 3.91, 1.82], "O61": [9.41, 0.08, 8.22], "O62": [2.63, 1.84, 9.15], "O63": [5.15, 8.23, 2.01], "O64": [6.4, 11.95, 7.29], "O65": [4.89, 1.72, 7.39], "O66": [8.73, 5.37, 3.98], "O67": [9.08, 5.65, 7.42], "O68": [2.01, 11.43, 6.69], "O69": [8.31, 10.18, 6.35], "O70": [6.22, 6.23, 3.46], "O71": [10.04, 9.28, 0.63], "O72": [10.02, 8.15, 7.45], "O73": [4.78, 3.89, 8.95], "O74": [5.81, 9.23, 7.19], "O75": [5.75, 1.04, 1.59], "O76": [2.24, 9.49, 4.76], "O77": [9.56, 2.81, 4.15], "O78": [-0.15, 12.2, 4.83], "O79": [3.34, 1.26, 0.28], "O80": [10.88, 10.87, 7.05], "O81": [10.2, 6.75, 9.81], "O82": [3.65, 7.04, 4.11], "O83": [11.3, 4.65, 2.97], "O84": [0.3, 7.75, 11.42], "O85": [0.6, 6.76, 8.8], "O86": [2.43, 4.57, 4.33], "O87": [7.99, 8.47, 2.6], "O88": [8.1, 4.91, 10.01], "O89": [4.17, 11.19, 11.86], "O90": [10.01, 2.49, 9.87], "O91": [5.13, 8.65, 10.6], "O92": [2.62, 8.74, 7.64], "O93": [0.89, 7.09, 3.99], "O94": [7.26, 2.0, 5.72], "O95": [0.08, 3.34, 5.4], "O96": [2.45, 9.33, 10.61], "O97": [4.36, 10.87, 9.03], "O98": [10.63, 6.73, 5.05], "O99": [-0.19, 9.58, 3.14], "O100": [7.88, 5.41, 1.32], "O101": [7.87, 7.52, 5.71], "O102": [6.14, 9.1, 4.48], "O103": [7.12, 10.16, 9.5], "O104": [0.17, 9.12, 6.52], "O105": [5.48, 5.87, 10.8], "O106": [0.64, 1.18, 7.22], "O107": [3.06, 6.14, 1.46], "Mn108": [1.27, 8.75, 3.51]}}, "gap_in_hse06_ev": 5.16, "gap_in_r2scan_ev": 3.88, "levels": [{"charges": "+1/0", "above_valence_edge_in_hse06_ev": 1.56, "below_conduction_edge_in_hse06_ev": 3.6, "above_valence_edge_in_r2scan_ev": 1.23}, {"charges": "0/−1", "above_valence_edge_in_hse06_ev": 3.34, "below_conduction_edge_in_hse06_ev": 1.82, "above_valence_edge_in_r2scan_ev": 2.93}, {"charges": "−1/−2", "above_valence_edge_in_hse06_ev": 4.35, "below_conduction_edge_in_hse06_ev": 0.81, "above_valence_edge_in_r2scan_ev": 3.74}], "vertical_levels": [{"from_charge": "+1", "to_charge": "0", "above_valence_edge_in_hse06_ev": 3.03, "below_conduction_edge_in_hse06_ev": 2.13}, {"from_charge": "0", "to_charge": "+1", "above_valence_edge_in_hse06_ev": 0.2, "below_conduction_edge_in_hse06_ev": 4.96}, {"from_charge": "0", "to_charge": "−1", "above_valence_edge_in_hse06_ev": 4.9, "below_conduction_edge_in_hse06_ev": 0.26}, {"from_charge": "−1", "to_charge": "0", "above_valence_edge_in_hse06_ev": 1.41, "below_conduction_edge_in_hse06_ev": 3.74}, {"from_charge": "−1", "to_charge": "−2", "above_valence_edge_in_hse06_ev": 6.2, "below_conduction_edge_in_hse06_ev": -1.05, "notes_on_hse06": ["Here it lies within the conduction band."]}, {"from_charge": "−2", "to_charge": "−1", "above_valence_edge_in_hse06_ev": 2.28, "below_conduction_edge_in_hse06_ev": 2.88}], "u_by_charge_in_hse06_ev": {"0": 1.77, "−1": 1.01}, "states_in_hse06": [{"charge": "+1", "unpaired_electrons": 2, "carriers": "on or beside the defect", "lowest_of_the_charges_tried_at_fermi_levels": "below 1.56 eV", "formation_energy_in_r2scan_ev": -0.4, "correction_included_in_hse06_ev": 0.3, "bonds_of_the_added_Mn": "O at 1.66, O at 1.67, O at 1.68, O at 1.69 Å", "atoms_with_most_spin": [{"atom": "Mn108", "spin": 1.79}], "unpaired_electrons_tried_in_either_method": [0, 2], "starts": {"HSE06": 1, "r²SCAN": 11}, "largest_force_ev_per_angstrom": 0.03, "relaxed_positions_of_atoms_that_moved_over_0.15_angstrom": {"O68": [2.12, 11.42, 6.57]}}, {"charge": "0", "unpaired_electrons": 3, "carriers": "on or beside the defect", "lowest_of_the_charges_tried_at_fermi_levels": "above 1.56 eV and below 3.34 eV", "formation_energy_in_r2scan_ev": 0.83, "bonds_of_the_added_Mn": "O at 1.74, O at 1.75, O at 1.75, O at 1.78 Å", "atoms_with_most_spin": [{"atom": "Mn108", "spin": 2.77}], "unpaired_electrons_tried_in_either_method": [1, 3], "starts": {"HSE06": 1, "r²SCAN": 11}, "largest_force_ev_per_angstrom": 0.023, "relaxed_positions_of_atoms_that_moved_over_0.15_angstrom": {"O40": [0.45, 10.45, 0.35], "O42": [0.09, 9.68, 9.22], "O47": [2.27, 8.67, 2.28], "O51": [2.16, 6.25, 6.54], "O68": [2.12, 11.4, 6.53], "O76": [2.42, 9.18, 4.87], "O82": [3.76, 6.94, 4.1], "Mn108": [1.2, 8.74, 3.65]}}, {"charge": "−1", "unpaired_electrons": 4, "carriers": "on or beside the defect", "lowest_of_the_charges_tried_at_fermi_levels": "above 3.34 eV and below 4.35 eV", "formation_energy_in_r2scan_ev": 3.76, "correction_included_in_hse06_ev": 0.26, "bonds_of_the_added_Mn": "O at 1.78, O at 1.83, O at 1.84, O at 2.05 Å", "atoms_with_most_spin": [{"atom": "Mn108", "spin": 3.66}], "other_minima": [{"uncorrected_energy_over_this_in_hse06_ev": 0.1, "unpaired_electrons": 4}], "unpaired_electrons_tried_in_either_method": [0, 2, 4], "starts": {"HSE06": 2, "r²SCAN": 13}, "largest_force_ev_per_angstrom": 0.043, "relaxed_positions_of_atoms_that_moved_over_0.15_angstrom": {"Ge10": [1.94, 6.24, 4.67], "Ge18": [10.68, 6.1, 3.49], "Ge24": [3.47, 7.52, 2.36], "Ge27": [7.6, 5.1, 3.01], "Ge32": [11.33, 10.05, 1.16], "O36": [11.47, 1.81, 2.52], "O39": [3.02, 4.46, 10.85], "O40": [0.37, 10.45, 0.3], "O41": [0.06, 3.21, 8.81], "O42": [0.13, 9.63, 9.21], "O44": [10.83, 11.63, 1.71], "O66": [9.0, 5.5, 3.92], "O68": [2.17, 11.38, 6.45], "O70": [6.36, 6.22, 3.54], "O71": [9.88, 9.33, 0.56], "O75": [5.7, 1.18, 1.66], "O76": [2.46, 9.07, 4.88], "O79": [3.24, 1.0, 0.3], "O82": [3.43, 6.79, 3.95], "O86": [2.13, 4.53, 4.29], "O89": [4.39, 11.24, 11.89], "O93": [0.53, 7.02, 3.96], "O95": [-0.05, 3.16, 5.44], "O96": [2.47, 9.5, 10.74], "O99": [-0.35, 9.62, 2.97], "O104": [0.2, 9.31, 6.41], "O106": [0.78, 1.01, 7.22], "O107": [3.06, 6.2, 1.26], "Mn108": [1.16, 8.93, 3.59]}}, {"charge": "−2", "unpaired_electrons": 5, "carriers": "on or beside the defect", "lowest_of_the_charges_tried_at_fermi_levels": "above 4.35 eV", "formation_energy_in_r2scan_ev": 7.5, "correction_included_in_hse06_ev": 0.95, "bonds_of_the_added_Mn": "O at 1.90, O at 2.03, O at 2.06, O at 2.09 Å", "atoms_with_most_spin": [{"atom": "Mn108", "spin": 4.61}], "unpaired_electrons_tried_in_either_method": [1, 3, 5], "starts": {"HSE06": 1, "r²SCAN": 17}, "largest_force_ev_per_angstrom": 0.022, "relaxed_positions_of_atoms_that_moved_over_0.15_angstrom": {"Ge3": [-0.56, 3.2, 10.31], "Ge4": [0.91, 9.12, 11.27], "Ge7": [1.52, 0.34, 5.5], "Ge9": [1.7, 3.36, 5.29], "Ge10": [1.88, 6.48, 4.68], "Ge11": [1.39, 2.21, 7.98], "Ge12": [11.38, 9.26, 7.86], "Ge13": [-0.09, 0.56, 2.86], "Ge18": [10.7, 6.06, 3.49], "Ge21": [1.68, 9.58, 6.3], "Ge24": [3.44, 7.52, 2.13], "Ge27": [7.59, 5.14, 3.03], "Ge28": [11.09, 2.98, 3.58], "Ge29": [9.05, 1.82, 5.61], "Ge32": [11.22, 10.14, 1.18], "Ge33": [9.06, 1.93, 8.53], "Ge34": [9.24, 11.47, 7.2], "O36": [11.56, 1.87, 2.35], "O38": [2.11, 3.45, 6.99], "O39": [3.11, 4.33, 10.82], "O40": [0.37, 10.26, 0.46], "O41": [-0.05, 2.84, 8.69], "O42": [0.07, 9.16, 9.61], "O44": [10.78, 11.82, 1.42], "O47": [2.2, 8.66, 1.66], "O50": [9.76, 0.23, 5.65], "O54": [2.33, 1.77, 4.83], "O55": [-0.24, 4.83, 10.77], "O56": [7.31, 2.17, 8.53], "O57": [10.33, 7.11, 2.09], "O58": [7.09, 3.45, 3.07], "O60": [4.72, 3.83, 1.95], "O61": [9.08, 0.19, 8.36], "O63": [5.01, 8.3, 2.09], "O66": [8.97, 5.52, 3.97], "O68": [2.2, 11.22, 5.85], "O71": [9.79, 9.37, 0.57], "O73": [4.77, 3.94, 8.77], "O76": [1.87, 8.56, 4.94], "O77": [9.49, 2.56, 4.13], "O78": [-0.26, 12.37, 4.7], "O80": [10.61, 10.81, 8.02], "O82": [3.31, 6.88, 3.74], "O83": [11.07, 4.49, 2.78], "O84": [0.5, 7.41, 11.47], "O85": [0.57, 6.54, 8.68], "O86": [2.13, 4.69, 4.32], "O87": [7.86, 8.5, 2.52], "O89": [4.35, 11.28, 11.87], "O92": [2.41, 8.74, 7.66], "O93": [0.37, 6.8, 3.78], "O94": [7.29, 1.8, 5.69], "O95": [-0.06, 3.22, 5.34], "O98": [10.8, 6.71, 5.17], "O99": [-0.56, 10.06, 3.15], "O104": [0.0, 9.77, 6.72], "O106": [0.98, 0.76, 7.12], "O107": [3.35, 6.15, 1.05], "Mn108": [0.83, 8.76, 3.2]}}]}